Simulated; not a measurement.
{"formula": "Ac2AsH2I", "space_group": "P-3m1", "property": "relaxed structure and formation energy", "method": {"name": "r²SCAN", "program": "dft", "known_error": "On compounds other than oxides and halides in our tests, it missed measured formation enthalpies by 0.06 eV per atom and volumes by 1.6% on average."}, "notes": ["A learned potential took the relaxation's first steps, and DFT finished it. No distortion of lower symmetry was looked for, except any that an order of spins or orbitals brings, so the crystal may be unstable against one.", "The values with spin–orbit coupling rest on a further run, with no atom moved. All the others leave it out.", "The hull is built from a list of measured and predicted phases of these elements, in the same method. Most of those were relaxed by a learned potential and then loosely by DFT, which in a few left the potential's cell as it was.", "The formation energy leaves out zero-point energy, which matters with so much hydrogen.", "Our list of phases has no other structure of this formula, so none was compared.", "Actinium has no stable isotope, so this crystal is radioactive.", "The gap in r²SCAN is typically 20 to 30% too narrow, by our tests."], "structure": {"cell": {"a": 4.361, "c": 9.03}, "sites": [["Ac", "2d", "1/3", "2/3", 0.2109], ["As", "1a", 0, 0, 0], ["H", "2d", "1/3", "2/3", 0.7533], ["I", "1b", 0, 0, 0.5]], "relaxed_in": "r²SCAN", "before_relaxation": {"source": "a calculated one from the Alexandria database", "space_group": "P-3m1", "cell": {"a": 4.357, "c": 8.978}, "sites": [["Ac", "2d", "1/3", "2/3", 0.2114], ["As", "1a", 0, 0, 0], ["H", "2d", "1/3", "2/3", 0.7543], ["I", "1b", 0, 0, 0.5]]}}, "values": {"formation_energy_eV_per_atom": -1.341, "energy_above_hull_meV_per_atom": 0, "cohesive_energy_eV_per_atom": 3.98, "band_gap_eV": 1.96, "gap_is_direct": false, "least_direct_gap_eV": 2.06, "density_g_per_cm3": 7.35, "volume_Å3_per_atom": 24.79, "magnetic_order": "none", "formation_energy_with_spin_orbit_eV_per_atom": -1.333, "band_gap_with_spin_orbit_eV": 1.92, "least_direct_gap_with_spin_orbit_eV": 2.03, "dimensions_of_bonding": 3, "is_polar": false, "nearest_neighbours_Å": {"Ac–H": 2.54, "Ac–As": 3.16, "H–I": 3.4}, "neighbours": {"Ac": "3 H at 2.54 Å, 3 As at 3.16 Å and 3 I at 3.63 Å", "As": "6 Ac at 3.16 Å", "H": "3 Ac at 2.54 Å", "I": "6 H at 3.40 Å and 6 Ac at 3.63 Å"}, "lowest_mixture_of_other_formulas": [{"formula": "AcH2I", "space_group": "P-3m1", "share_of_atoms": 0.667, "formation_energy_eV_per_atom": -1.115, "structure_is_from": "Alexandria"}, {"formula": "AcAs", "space_group": "Fm-3m", "share_of_atoms": 0.333, "formation_energy_eV_per_atom": -1.782, "structure_is_by_analogy": true}], "energy_above_that_mixture_meV_per_atom": -4}, "notes_on_the_results": {"notes": ["Through its 3 As, 3 H and 3 I, Ac shares faces with 6 Ac, edges with 6 Ac, and corners with 6 Ac.", "The formation energy is relative to fcc Ac, black As (not its usual form), H₂ molecules and solid I₂.", "The relaxed crystal is itself among the listed phases, one from Alexandria.", "No moments survive from a start with parallel spins.", "The band gap is indirect, from Γ to M. The least direct gap lies at Γ."]}, "run_times": {"relaxation_and_ground_state": ["The learned potential PET-MAD, first guess at the structure, which DFT may not use (6 atoms): 14 s on 4 vCPUs (AMD EPYC).", "r²SCAN single point, 3 runs (6 atoms): from 9 s (75 k-points) to 23 s (300 k-points) on 4 vCPUs (Intel Xeon), summing to 55 s.", "r²SCAN relaxation (6 atoms, 81 k-points, 7 steps): 41 s on 4 vCPUs (Intel Xeon).", "r²SCAN single point with band energies, 2 runs (6 atoms, 81 k-points): 17 s (bands at 26 k-points) and 27 s (bands at 68 k-points) on 4 vCPUs (Intel Xeon).", "r²SCAN+SOC single point with band energies (6 atoms, 75 k-points, bands at 7 k-points): 50 s on 4 vCPUs (Intel Xeon).", "Together these used 14 vCPU-minutes."]}}